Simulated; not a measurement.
{"material": "amorphous Ge₁₈Se₇₀Te₁₂", "family": "infrared chalcogenide glasses", "design": {"base": "Se", "second": "Te", "second_percent": 12, "third": "Ge", "third_percent": 18, "fourth": null, "fourth_percent": 0}, "nominal_atomic_percent": {"Ge": 18.0, "Se": 70.0, "Te": 12.0}, "method": "A learned potential (a NEP) cooled 6 melts of about 100 atoms (starting temperature 1200 K) at 0.7 K/ps, under 0.3 GPa, and another, PET-MAD, annealed them. r²SCAN+rVV10 then relaxed each glass's atoms and volume at 0 K. The melts were cooled under a load, which was chosen to bring six trial glasses near their measured densities. So fast a quench leaves more disorder than a real glass has, and the composition may really crystallise or unmix. VASP then calculated the cells in r²SCAN+rVV10 at one k-point, without spin. A cell counts as relaxed if no force is over 0.15 eV/Å. A learned potential proposes how the ions follow a strain or a field, and directions in which it slides are pinned. That can leave one cell's modulus a fifth too high. The moduli are Voigt's averages, an upper bound. Neighbours are counted within 0.4 Å of the sum of their covalent radii but not across four-membered rings, and their means are over the atoms. The mean bond length averages each kind of bond's median. The formation energy is from the elements' crystals and molecules, whose runs had their own cutoff and k-meshes, with no correction. The electrons' responses are plain r²SCAN's. The spectrum is of independent electrons on a finer mesh, with the empty bands raised by HSE06's shift. Tauc's line is fitted where α is 100,000 to 400,000 per cm. The index is at 1550 nm, from that spectrum alone. The index leaves out the defects' absorption, below the Tauc gap or under 0.25 eV in r²SCAN. A nearly gapless cell's index can be a fifth from the others'.", "check_against_measurements": {"summary": "Against measurements on chalcogenide films and glasses, this method's mean error, and its root-mean-square error in a change, were: density 3% low and 4% (32 cases, and 1 with no value); Young's modulus 14% low and 20% (32 cases); index 7% high and 11% (18 cases); dielectric constant κ 4% high and 24% (8 cases, and 2 with no value); Tauc gap 22% low and 29% (27 cases). Over amorphous materials of all sorts, they were 1% high and 2% for 50 bond lengths, and 1% high and 13% for 53 coordination numbers. Between like materials the Tauc gap did no better than predicting no change. There were too few cases to judge dielectric constant κ. No formation energy or thermal conductivity was compared.", "properties": {"density": {"bar": "met", "least_change_taken_as_resolved": "10%"}, "Young's modulus": {"bar": "missed, with an error in a change of 20%, against a bar of 13% and 44% for predicting no change", "least_change_taken_as_resolved": "22%"}, "refractive index": {"bar": "missed, with an error in a change of 11%, against a bar of 3.5% and 22% for predicting no change", "least_change_taken_as_resolved": "13%"}, "mean bond length": {"bar": "missed, with an error in a change of 2.7% among films, against a bar of 2% and 22% for predicting no change", "least_change_taken_as_resolved": "4%"}, "mean coordination number": {"bar": "missed, with an error in a change of 13% (15% among films), against a bar of 10% and 69% for predicting no change", "least_change_taken_as_resolved": "17%"}}, "failed": {"Tauc gap, between like materials": "an error in a change of 29%, against a bar of 9% and 24% for predicting no change"}}, "remarks": ["Tauc's line is fitted to the cells' mean r²SCAN spectrum of independent electrons, raised by that much, where α is 100,000 to 400,000 cm⁻¹."], "density_g_per_cm3": {"mean": 4.423, "standard_error": 0.026, "cells": 6}, "youngs_modulus_gpa": {"mean": 15.099, "standard_error": 0.701, "cells": 6}, "refractive_index": {"mean": 2.716, "standard_error": 0.014, "cells": 4}, "static_dielectric_constant": {"mean": 10.211, "standard_error": 0.368, "cells": 4}, "tauc_gap_ev": {"mean": 1.412, "standard_error": 0.054, "cells": 4}, "mean_coordination": {"mean": 2.373, "standard_error": 0.007, "cells": 6}, "mean_bond_length_angstrom": {"mean": 2.417, "standard_error": 0.002, "cells": 6}, "formation_energy_ev_per_atom": {"mean": -0.078, "standard_error": 0.003, "cells": 6}, "reuss_lower_bound_on_youngs_modulus_gpa": 13.553, "neighbours": {"Ge": {"Se": {"number": 3.935, "median_distance_angstrom": 2.384}, "Te": {"number": 0.065, "median_distance_angstrom": 2.617}}, "Se": {"Ge": {"number": 1.012, "median_distance_angstrom": 2.384}, "Se": {"number": 0.676, "median_distance_angstrom": 2.359}, "Te": {"number": 0.314, "median_distance_angstrom": 2.561}}, "Te": {"Ge": {"number": 0.097, "median_distance_angstrom": 2.617}, "Se": {"number": 1.833, "median_distance_angstrom": 2.561}, "Te": {"number": 0.167, "median_distance_angstrom": 2.758}}}, "spectrum": {"note": "Near and below the gap it includes the defect states that so fast a quench leaves.", "photon_energy_ev": [0.4, 0.9, 1.4, 1.9, 2.4, 2.9, 3.4, 3.9, 4.4], "epsilon_2": [0.0, 0.0, 0.259, 1.838, 4.282, 6.477, 7.769, 7.366, 6.311]}, "notes_on_the_results": {"remarks": ["HSE06's highest filled and lowest empty levels at Γ, which may be a defect's, lie 1.16, 1.73, 1.59, 0.97 eV apart in the cells. It puts the six levels on each side of the gap 0.53 eV further apart, on average, than r²SCAN does.", "The cells' own indices are 2.753, 2.691, 2.720, 2.702, and those cells' mean density is 4.423 g/cm³."]}, "run_times": ["melt and quench on a learned NEP in LAMMPS, and an anneal on PET-MAD-S 1.6, 6 runs (100 atoms): 1,095 to 1,138 s each on 4 vCPUs (AMD EPYC).", "r²SCAN+rVV10 relaxation in VASP, 6 runs (100 atoms): 362 to 1,221 s each on 16 vCPUs (AMD EPYC, Intel Xeon).", "r²SCAN response to a field in VASP, 4 runs (100 atoms): 972 to 2,777 s each on 16 vCPUs (AMD EPYC, Intel Xeon).", "r²SCAN+rVV10 force constants in VASP, 4 runs (100 atoms): 678 to 1,059 s each on 16 vCPUs (AMD EPYC, Intel Xeon).", "r²SCAN+rVV10 elastic constants in VASP, 6 runs (100 atoms): 662 to 1,187 s each on 16 vCPUs (AMD EPYC, Intel Xeon).", "HSE06 levels in VASP, 4 runs (100 atoms): 147 to 259 s each on 16 vCPUs (AMD EPYC, Intel Xeon).", "r²SCAN optical spectrum in VASP, 4 runs (100 atoms): 404 to 726 s each on 16 vCPUs (AMD EPYC, Intel Xeon)."]}